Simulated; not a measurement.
{"formula": "MgZnIn", "space_group": "F-43m", "property": "relaxed structure and formation energy", "method": {"name": "r²SCAN", "program": "dft", "known_error": "On alloys and other crystals with few anions or none in our tests, it missed measured formation enthalpies by 0.05 eV per atom and volumes by 1.5% on average. Its competing phases and elements may have used any of our builds. Put on one zero, their energies agreed within 0.13 meV per atom in nine of ten, but about one magnetic run in fifty ended in another state."}, "notes": ["A learned potential took the relaxation's first steps, and DFT finished it. No distortion of lower symmetry was looked for, except any that an order of spins or orbitals brings, so the crystal may be unstable against one.", "The hull is built from a list of measured and predicted phases of these elements, in the same method. Most of those were relaxed by a learned potential and then loosely by DFT, which in a few left the potential's cell as it was.", "The states at the Fermi level are averaged over about 0.1 eV.", "The formation energy is relative to hcp Mg, hcp Zn and tetragonal In.", "Our list of phases has no other structure of this formula, so none was compared."], "structure": {"cell": {"a": 6.372}, "sites": [["Mg", "4a", 0, 0, 0], ["Zn", "4c", 0.25, 0.25, 0.25], ["In", "4b", 0.5, 0.5, 0.5]], "relaxed_in": "r²SCAN", "before_relaxation": {"source": "a calculated one from the Alexandria database", "space_group": "F-43m", "cell": {"a": 6.449}, "sites": [["Mg", "4a", 0, 0, 0], ["Zn", "4c", 0.25, 0.25, 0.25], ["In", "4b", 0.5, 0.5, 0.5]]}}, "values": {"formation_energy_eV_per_atom": -0.106, "energy_above_hull_meV_per_atom": 29, "cohesive_energy_eV_per_atom": 1.97, "band_gap_eV": 0.0, "states_at_fermi_level_per_eV_per_atom": 0.31, "unenhanced_sommerfeld_coefficient_mJ_per_K2_per_mol_of_atoms": 0.73, "density_g_per_cm3": 5.25, "volume_Å3_per_atom": 21.56, "magnetic_order": "none", "dimensions_of_bonding": 3, "is_polar": false, "nearest_neighbours_Å": {"Mg–Zn": 2.76, "Zn–In": 2.76}, "neighbours": {"Mg": "4 Zn at 2.76 Å and 6 In at 3.19 Å", "Zn": "4 Mg at 2.76 Å and 4 In at 2.76 Å", "In": "4 Zn at 2.76 Å and 6 Mg at 3.19 Å"}, "lowest_mixture_of_other_formulas": [{"formula": "MgZn2", "space_group": "P6_3/mmc", "share_of_atoms": 0.5, "formation_energy_eV_per_atom": -0.165, "structure_is_from": "the Materials Project"}, {"formula": "Mg2In5", "space_group": "P4/mbm", "share_of_atoms": 0.333, "formation_energy_eV_per_atom": -0.096, "structure_is_by_analogy": true}, {"formula": "Mg3In4", "space_group": "Cmmm", "share_of_atoms": 0.167, "formation_energy_eV_per_atom": -0.123, "structure_is_by_analogy": true}], "energy_above_that_mixture_meV_per_atom": 29}, "notes_on_the_results": {"notes": ["No lower state came from starting with parallel spins."]}, "run_times": {"relaxation_and_ground_state": ["The learned potential PET-MAD, first guess at the structure, which DFT may not use (3 atoms): 13 s on 4 vCPUs (AMD EPYC).", "r²SCAN single point, 4 runs (3 atoms): from 5 s (8×8×8 k-mesh, light settings) to 8 s (8×8×8 k-mesh, spin-polarised, light settings) on 4 vCPUs (Intel Xeon), summing to 27 s.", "r²SCAN relaxation, 2 runs (3 atoms, 4 steps): 10 s (8×8×8 k-mesh) and 16 s (15×15×15 k-mesh) on 4 vCPUs (Intel Xeon).", "r²SCAN single point with band energies (3 atoms, 9×9×9 k-mesh, bands at 132 k-points): 11 s on 4 vCPUs (Intel Xeon).", "Together these used 5.1 vCPU-minutes."]}}